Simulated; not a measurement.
{"material": "ScNiB4", "space_group": "Pbam (55)", "method": "Plane-wave PAW DFT in our DFT code, on a perfect, fully ordered crystal, which may really be disordered, or stable only at another pressure or temperature. The main method, r²SCAN, relaxed it at 0 K within its space group, and searched its primitive cell for a lower electronic or magnetic state. Its Fermi surface is in r²SCAN, PBEsol, LAK (the meta-GGA of Lebeda, Aschebrock and Kümmel) and HSE06, all from that structure and any moments, with no further search. Spin–orbit coupling is left out unless it's named. The interpolated bands were cut into sheets at a row of energies, for a thermal mean at 295 K, and Chambers's formula was summed over the electrons' semiclassical orbits on them, without magnetic breakdown. Except in any section on phonons, the scattering isn't calculated. Every state is assumed to have either the same mean free path λ or the same relaxation time, whose size then cancels from the weak-field Hall coefficient. In r²SCAN, PBEsol and LAK the sheets are the program's coarser ones, since the run with the usual ones failed. The Hall tensors for assumed scattering in r²SCAN, PBEsol and LAK, at 295 K, and any bands' parts of them, come instead from further runs, in which our own code summed the weak-field limit of Chambers's formula over the sheets' triangles, with no orbits. Those sheets were cut at the usual accuracy, though in PBEsol and LAK without the program's optional refinement.", "definitions": "The Hall tensor R is that of E = (R B) × J, and is negative for electrons. Its mean is a third of its trace. The Hall density is 1/|eR|, from that mean, and counts the carriers only for a single round pocket. ρλ is the resistivity times an equal path, and its mean is that of the mean conductivity. The Hall mobility is the size of the mean R over the mean resistivity, so in an anisotropic metal it mixes directions. It's left out where the anisotropy is extreme, or puts it above the mobility for every choice of axes. The ballistic conductance is per area of the named plane. x lies along a, y in the plane of a and b, and z at right angles to both.", "tests": "Our tests, as shares of a Hall tensor's largest component (or of 0.5e-10 m³/C, if that is more), for assumed scattering: in the main method, finer meshes and sheets moved about 4,000 metals' tensors at 0 K by a median 0.3%, about one in 100 by over 10%, and the worst by 56%. Our own sum over the triangles stands in for the orbits where the usual sheets failed, where ρλ differs over tenfold between directions, or where the tensors at 0 and 295 K lie very far apart. In PBEsol, VASP with BoltzTraP2 repeated 131 cells of up to 8 atoms within a median 2.5% for equal paths and 5% for equal times, though a tenth were over about 20% off, and the worst 73%. The finer settings moved the mean transverse magnetoresistance at 100 T nm by a median 0.3% of itself and up to 20%, where it's over 0.001%. HSE06's k-mesh is twice as coarse as the others', and neither it nor the phonons' meshes were tested.", "lab_check": "Our Hall coefficients missed their lab check, which was fixed beforehand for equal paths. In 15 nonmagnetic compounds at room temperature, two of them silicides and none an aluminide, the main method's differed from the measured ones by a median 59%, with one sign wrong, and 5 of 14 elements' signs were wrong too. For equal times the compounds' differed by 57%, with no sign wrong. With the phonons' own scattering they differed by 39%, with no sign wrong, in the 14 that gave a value. Most of the measurements are of films or were read off figures, and three doubtful ones were left out. Other studies of three of our worst misses, which we looked for only afterwards, differ from those used by up to tenfold and lie nearer to ours, so these figures may overstate our errors up to twofold.", "series": ["Crystals in Pbam with 4+4+4+4 B, 4 Sc and 4 X in the primitive cell: Hall coefficients"], "doubts": ["Some of these results are doubtful; see the notes after them."], "with_the_phonons'_scattering": "Its phonons weren't calculated, so its stability is unchecked too.", "Hall_coefficient_at_295_K_for_assumed_scattering_1e-10_m3_C": {"r²SCAN": {"equal_mean_free_paths": {"field along a": -2.83, "field along b": -3.76, "field along c": 5.96, "mean": -0.212}, "equal_relaxation_times": {"field along a": 0.046, "field along b": -0.876, "field along c": 5.32, "mean": 1.5}}, "PBEsol": {"equal_mean_free_paths": {"field along a": -1.8, "field along b": -3.63, "field along c": 5.1, "mean": -0.109}, "equal_relaxation_times": {"field along a": 0.49, "field along b": -0.808, "field along c": 4.35, "mean": 1.34}}, "LAK": {"equal_mean_free_paths": {"field along a": -3.39, "field along b": -3.73, "field along c": 5.58, "mean": -0.51}, "equal_relaxation_times": {"field along a": 0.282, "field along b": -0.358, "field along c": 5.46, "mean": 1.8}}, "HSE06": {"equal_mean_free_paths": {"field along a": -4.22, "field along b": -4.04, "field along c": 1.35, "mean": -2.3}, "equal_relaxation_times": {"field along a": 0.838, "field along b": 0.125, "field along c": 5.59, "mean": 2.18}}}, "its_mean_for_equal_paths": {"sign": "All 4 methods with a value have it negative, though they share that assumption.", "range_across_methods_1e-10_m3_C": 2.19, "as_percent_of_their_mean_size": 280.0, "equal_times_give_the_opposite_sign_in": ["r²SCAN", "PBEsol", "LAK", "HSE06"]}, "by_band_in_r²SCAN_for_equal_paths": {"about": "The bands near the Fermi level, upwards in energy, but for those with next to no part. Two that a screw axis sticks together on a face of the zone count as one.", "bands": [{"percent_of_the_conductivity": 4.1, "part_of_the_mean_Hall_coefficient_1e-10_m3_C": 0.885}, {"percent_of_the_conductivity": 36.0, "part_of_the_mean_Hall_coefficient_1e-10_m3_C": 2.65}, {"percent_of_the_conductivity": 58.8, "part_of_the_mean_Hall_coefficient_1e-10_m3_C": -3.12}, {"percent_of_the_conductivity": 1.2, "part_of_the_mean_Hall_coefficient_1e-10_m3_C": -0.623}]}, "magnetoresistance": {"about": "The rise of the resistivity in a field, in % and to no finer than 0.001, for equal paths. It depends only on the field times the path. A mean is over fields and currents along x, y and z. These values have no lab check.", "transverse_mean": {"r²SCAN": {"100 T nm": 2.6, "1000 T nm": 63.0}, "PBEsol": {"100 T nm": 2.5, "1000 T nm": 63.0}, "LAK": {"100 T nm": 2.6, "1000 T nm": 61.0}, "HSE06": {"100 T nm": 2.1, "1000 T nm": 51.0}}, "longitudinal_mean": {"r²SCAN": {"100 T nm": 1.5, "1000 T nm": 25.0}, "PBEsol": {"100 T nm": 1.4, "1000 T nm": 24.0}, "LAK": {"100 T nm": 1.4, "1000 T nm": 24.0}, "HSE06": {"100 T nm": 1.2, "1000 T nm": 22.0}}, "in_r²SCAN_at_100_T_nm": {"field along x": {"current along x": 1.5, "current along y": 4.4, "current along z": 1.3}, "field along y": {"current along x": 2.7, "current along y": 2.2, "current along z": 1.6}, "field along z": {"current along x": 2.0, "current along y": 3.3, "current along z": 0.66}}}, "Fermi_surface": {"r²SCAN": {"rho_lambda_1e-16_ohm_m2": {"along a": 18.3, "along b": 30.3, "along c": 10.9, "mean": 16.7}, "mean_speed_1e5_m_s": 3.83, "ballistic_conductance_1e15_S_m2": {"(001)": 0.58, "(100)": 0.426, "(010)": 0.303, "(110)": 0.397, "(101)": 0.549, "(011)": 0.568, "(111)": 0.538}}, "PBEsol": {"rho_lambda_1e-16_ohm_m2": {"along a": 17.7, "along b": 30.0, "along c": 11.1, "mean": 16.7}, "mean_speed_1e5_m_s": 3.66, "ballistic_conductance_1e15_S_m2": {"(001)": 0.575, "(100)": 0.435, "(010)": 0.306, "(110)": 0.406, "(101)": 0.548, "(011)": 0.563, "(111)": 0.537}}, "LAK": {"rho_lambda_1e-16_ohm_m2": {"along a": 18.3, "along b": 30.2, "along c": 11.1, "mean": 16.8}, "mean_speed_1e5_m_s": 3.88, "ballistic_conductance_1e15_S_m2": {"(001)": 0.575, "(100)": 0.425, "(010)": 0.302, "(110)": 0.398, "(101)": 0.543, "(011)": 0.562, "(111)": 0.533}}, "HSE06": {"rho_lambda_1e-16_ohm_m2": {"along a": 20.0, "along b": 33.8, "along c": 11.9, "mean": 18.3}, "mean_speed_1e5_m_s": 4.86, "ballistic_conductance_1e15_S_m2": {"(001)": 0.539, "(100)": 0.391, "(010)": 0.275, "(110)": 0.365, "(101)": 0.504, "(011)": 0.525, "(111)": 0.494}}}, "at_0_K": {"Hall_coefficient_1e-10_m3_C": {"r²SCAN": {"equal_mean_free_paths": {"field along a": -2.58, "field along b": -3.63, "field along c": 7.07, "mean": 0.287}, "equal_relaxation_times": {"field along a": -0.024, "field along b": -0.952, "field along c": 5.41, "mean": 1.48}}}, "largest_change_of_a_component_with_finer_meshes_and_sheets_in_r²SCAN": {"equal_mean_free_paths": {"1e-10_m3_C": 0.007, "percent_of_the_largest_component": 0.1}, "equal_relaxation_times": {"1e-10_m3_C": 0.015, "percent_of_the_largest_component": 0.3}}}, "copper_calculated_likewise": {"Hall_coefficient_at_295_K_1e-10_m3_C": {"with_the_phonons'_scattering": {"r²SCAN": -0.399, "PBEsol": -0.389, "RPBE": -0.477}, "equal_mean_free_paths": {"r²SCAN": -0.357, "PBEsol": -0.358, "LAK": -0.35, "HSE06": -0.375}, "equal_relaxation_times": {"r²SCAN": -0.452, "PBEsol": -0.453, "LAK": -0.444, "HSE06": -0.472}}, "transverse_magnetoresistance_at_100_T_nm_percent": {"r²SCAN": 0.027, "PBEsol": 0.027, "LAK": 0.027, "HSE06": 0.028}}, "structure_in_r²SCAN": {"conventional_cell": {"lengths_A": [5.7752, 11.1998, 3.2359], "angles_deg": [90.0, 90.0, 90.0]}, "primitive_vectors_A": [[5.7752, 0.0, 0.0], [0.0, 11.1998, 0.0], [0.0, 0.0, 3.2359]], "fractional_sites": [["Sc", 0.127, 0.1505, 0.0], ["Sc", 0.873, 0.8495, 0.0], ["Sc", 0.373, 0.6505, 0.0], ["Sc", 0.627, 0.3495, 0.0], ["Ni", 0.1346, 0.4116, 0.0], ["Ni", 0.8654, 0.5884, 0.0], ["Ni", 0.3654, 0.9116, 0.0], ["Ni", 0.6346, 0.0884, 0.0], ["B", 0.0212, 0.6937, 0.5], ["B", 0.9788, 0.3063, 0.5], ["B", 0.4788, 0.1937, 0.5], ["B", 0.5212, 0.8063, 0.5], ["B", 0.1158, 0.5488, 0.5], ["B", 0.8842, 0.4512, 0.5], ["B", 0.3842, 0.0488, 0.5], ["B", 0.6158, 0.9512, 0.5], ["B", 0.1343, 0.9675, 0.5], ["B", 0.8657, 0.0325, 0.5], ["B", 0.3657, 0.4675, 0.5], ["B", 0.6343, 0.5325, 0.5], ["B", 0.2112, 0.8136, 0.5], ["B", 0.7888, 0.1864, 0.5], ["B", 0.2888, 0.3136, 0.5], ["B", 0.7112, 0.6864, 0.5]]}, "notes_on_the_results": {"doubts": ["In HSE06 the program warned of a possible lower state, with a gap or unpaired spins, though true metals can get that warning too. None was searched for.", "The mean Hall coefficient's sign depends on the scattering: r²SCAN's for equal paths is the opposite of that for equal times, and so may be wrong.", "In r²SCAN its bands' parts of the mean Hall coefficient for equal paths nearly cancel, so unequal scattering could change even its sign.", "In r²SCAN its ρλ differs 2.8-fold between directions, so a polycrystal's Hall coefficient can lie far from this mean."]}, "run_times": ["r²SCAN relaxation of the crystal, with a search for lower electronic states, in our DFT code (24 atoms): 413 s on 32 vCPUs (AMD EPYC 9755).", "r²SCAN Fermi sheets at 295 K, with their orbits in a magnetic field, in our DFT code, in which at least one calculation stopped for want of memory: 610 s on 16 vCPUs (AMD EPYC 9755).", "r²SCAN Fermi sheets at 295 K, with their orbits in a magnetic field, in our DFT code (24 atoms): 166 s on 16 vCPUs (AMD EPYC 9755).", "r²SCAN Fermi sheets at 0 K, with their orbits in a magnetic field, in our DFT code, 2 runs (24 atoms): 74 to 85 s each on 16 vCPUs (AMD EPYC, Intel Xeon).", "PBEsol Fermi sheets at 295 K, with their orbits in a magnetic field, in our DFT code, in which at least one calculation stopped for want of memory: 350 s on 16 vCPUs (Intel Xeon).", "PBEsol Fermi sheets at 295 K, with their orbits in a magnetic field, in our DFT code (24 atoms): 76 s on 16 vCPUs (Intel Xeon).", "LAK Fermi sheets at 295 K, with their orbits in a magnetic field, in our DFT code, in which at least one calculation stopped for want of memory: 168 s on 16 vCPUs (AMD EPYC).", "LAK Fermi sheets at 295 K, with their orbits in a magnetic field, in our DFT code (24 atoms): 72 s on 16 vCPUs (AMD EPYC).", "HSE06 Fermi sheets at 295 K, with their orbits in a magnetic field, in our DFT code (24 atoms): 421 s on 16 vCPUs (AMD EPYC).", "r²SCAN Fermi sheets at 295 K, for the sum over their triangles, in our DFT code (24 atoms): 458 s on 16 vCPUs (Intel Xeon).", "PBEsol Fermi sheets at 295 K, for the sum over their triangles, in our DFT code (24 atoms): 110 s on 16 vCPUs (Intel Xeon).", "LAK Fermi sheets at 295 K, for the sum over their triangles, in our DFT code (24 atoms): 118 s on 16 vCPUs (Intel Xeon)."]}